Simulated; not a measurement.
{"formula": "Cr2GeC", "space_group": "P6_3/mmc", "property": "magnetic ground state among collinear orders", "method": {"name": "r²SCAN", "program": "dft", "known_error": "On metals of V to Ni other than oxides and halides in our tests, it told rightly whether a magnet has a net moment or is an antiferromagnet in 82 of 96, made strong magnets' net moments 14% too large on average, and gave moments to 13 of 22 that have no magnetic order."}, "notes": ["The moments are spins alone, and a site's is that within a sphere whose radius is about 0.4 of its atom's shortest bond.", "r²SCAN can give a metal moments that are too large, or that the real one lacks, and can choose the wrong order."], "caution": "Some of these results are doubtful; see the notes after them.", "values": {"magnetic_order": "antiferromagnetic", "kind_of_order_is_decided_in_this_method": true, "net_moment_μB_per_formula_unit": 0.0, "site_moments_μB": {"Cr": [1.94, -1.94], "Ge": [0.09, -0.09]}, "list_of_orders": [{"order": "the ground state's order (spins opposed in all of the Cr–Cr pairs at 2.69 Å and none at 3.97 Å)", "energy_meV_per_magnetic_atom": -79}, {"order": "spins opposed in all of the Cr–Cr pairs at 2.69 Å and all at 3.97 Å", "energy_meV_per_magnetic_atom": -43}, {"order": "parallel spins", "energy_meV_per_magnetic_atom": 0}, {"order": "spins opposed in 1/3 of the Cr–Cr pairs at 2.69 Å and none at 3.97 Å", "energy_meV_per_magnetic_atom": 33}]}, "structure": {"cell": {"a": 3.024, "c": 12.037}, "sites": [["Cr", "4f", "1/3", "2/3", 0.5851], ["Ge", "2c", "1/3", "2/3", 0.25], ["C", "2a", 0, 0, 0]], "relaxed_in": "r²SCAN", "starting_structure": "a calculated one from the Materials Project"}, "measured": ["Measurements find no magnetic order, down to 2 K, by SQUID magnetometry, on a polycrystal (Liu et al., Physical Review B, 2014)."], "ground_state": {"method": "r²SCAN", "program": "dft", "energy_above_hull_meV_per_atom": 0}, "notes_on_the_results": {"notes": ["By their coarse meshes of k-points, the list's energies can be several meV off.", "Spins are opposed in all of the Cr–Cr pairs at 2.69 Å and in none at 3.02 Å. The spins form (001) layers 2.0 to 4.0 Å apart, two up and two down.", "This is the lowest state found from 21 collinear starts. The list's distances and energies, per Cr, are from rougher runs with fewer k-points, on one structure close to the final one. With the two compared states relaxed and with the full k-points, this state lies 52 meV per Cr below parallel spins. The list leaves out further states, from +45 up."]}}